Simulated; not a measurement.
{"formula": "Ce(H2PO2)3·H2O", "space_group": "P-1", "property": "Bader charges", "method": {"name": "r²SCAN+rVV10, with Bader's analysis of the density", "program": "our DFT code", "known_error": "In our tests on over 100 crystals, our DFT code's and VASP's mean charges of an element differed by 0.01 e in the median, and by about 0.3 e at most, in perchlorates, where our DFT code's match a calculation with all the electrons."}, "notes": ["Sites are numbered by element in the order of the structure's list, and are given only where an element's atoms differ by 0.05 e or more.", "A Bader charge is not an oxidation state: in a salt it's usually smaller, and in an alloy it also counts how the atoms share the space.", "Our own script averages the atoms' charges, and gives any maximum of the density on a bond between two like atoms of a non-metal or metalloid to those atoms.", "The remaining notes are on the crystal's structure and ground state.", "r²SCAN leaves the 4f electron of trivalent Ce at the Fermi level, which can make an insulator a metal. A partly filled 4f shell has several states in r²SCAN, and a calculation can end in one that is up to 0.1 eV per atom above the lowest.", "r²SCAN+rVV10 can choose the wrong magnetic order, or give one to a crystal that really has none."], "caution": "The crystal's structure or ground state is in some doubt; see the notes after the results.", "values": {"mean_charges_e": {"Ce": 2.33, "H": -0.27, "P": 3.44, "O": -1.49}, "charges_of_unlike_sites_e": {"H1": -0.57, "H2": 0.64, "H3": 0.64, "H4": -0.58, "H5": -0.58, "H6": -0.57, "H7": -0.57, "H8": -0.59, "O1": -1.53, "O2": -1.52, "O3": -1.28, "O4": -1.53, "O5": -1.53, "O6": -1.53, "O7": -1.54}, "mean_basin_volumes_Å3": {"Ce": 16.9, "H": 8.2, "P": 4.8, "O": 16.6}}, "structure": {"cell": {"a": 7.096, "b": 7.941, "c": 8.68, "alpha": 109.99, "beta": 98, "gamma": 105.84}, "sites": [["Ce", "2i", 0.1517, 0.3132, 0.3726], ["H", "2i", 0.0561, 0.3553, 0.8787], ["H", "2i", 0.1922, 0.7907, 0.4685], ["H", "2i", 0.1751, 0.9958, 0.5483], ["H", "2i", 0.2288, 0.1707, 0.9155], ["H", "2i", 0.3545, 0.6539, 0.9216], ["H", "2i", 0.3744, 0.8867, 0.8319], ["H", "2i", 0.4549, 0.8614, 0.2539], ["H", "2i", 0.4486, 0.5653, 0.1246], ["P", "2i", 0.0337, 0.1866, 0.9068], ["P", "2i", 0.3543, 0.6927, 0.7748], ["P", "2i", 0.4675, 0.7018, 0.2866], ["O", "2i", -0.0103, 0.2173, 0.0782], ["O", "2i", 0.1176, 0.9788, 0.2451], ["O", "2i", 0.1377, 0.8698, 0.5523], ["O", "2i", 0.1513, 0.5706, 0.6466], ["O", "2i", 0.285, 0.63, 0.3482], ["O", "2i", 0.323, 0.2443, 0.603], ["O", "2i", 0.4646, 0.337, 0.2882]], "relaxed_in": "r²SCAN+rVV10", "starting_structure": "a measured one from the Crystallography Open Database"}, "ground_state": {"method": "r²SCAN+rVV10", "program": "our DFT code", "energy_above_hull_meV_per_atom": 54, "magnetic_order": "ferromagnetic", "kind_of_order_is_decided_in_this_method": false}, "notes_on_the_results": {"notes": ["The remaining notes are on the crystal's structure and ground state.", "The magnetic order is undecided, since the lowest states are too close to rank with confidence.", "Beside the open 4f shell of trivalent Ce, the gap in r²SCAN+rVV10 usually opens at the 4f levels, and one of this size was typically a third of HSE06's in our tests."]}, "run_times": {"this_property": ["Our DFT code, r²SCAN+rVV10 single point with Bader charges (38 atoms, 96 k-points, spin-polarised): 6.4 min on 16 vCPUs (AMD EPYC)."]}}